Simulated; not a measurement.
{"formula": "Tl2HgBr8", "space_group": "C2/m", "property": "spin–orbit splittings at the band edges", "method": {"name": "r²SCAN with spin–orbit coupling", "program": "dft", "known_error": "In our tests on 11 semiconductors with no atom heavier than tellurium, r²SCAN's split-off energies were typically 5% under the measured ones (in Carrier and Wei, arXiv:cond-mat/0403409), while its gaps are usually too narrow, and its spin splittings have had only one test against measurement (Sakano et al., arXiv:1205.3005)."}, "notes": ["The bands, and so the gap, were made self-consistent with spin–orbit coupling, with no atom moved.", "The crystal has an inversion, which with time reversal keeps every level twofold, so no band's spins are split.", "Coordinates of k are in the reciprocal axes of the conventional cell.", "The remaining notes are on the crystal's structure and ground state.", "The gap of a halide in r²SCAN+rVV10 is typically 25 to 35% too narrow, by our tests."], "caution": "The crystal's structure or ground state is in some doubt; see the notes after the results.", "values": {"r²SCAN_gap_without_the_coupling_eV": 1.51, "r²SCAN_gap_with_the_coupling_eV": 1.46, "valence_top_at": "near k = (0.44, 0, −0.06)", "conduction_bottom_at": "Γ", "valence_spin_splitting_meV": 0, "valence_spin_splitting_coefficient_α_eV_Å": 0, "conduction_spin_splitting_meV": 0, "conduction_spin_splitting_coefficient_α_eV_Å": 0}, "structure": {"cell": {"a": 14.177, "b": 7.833, "c": 6.643, "beta": 92.96}, "sites": [["Tl", "4i", 0.1824, 0, 0.6107], ["Hg", "2a", 0, 0, 0], ["Br", "4i", 0.1832, 0, 0.2189], ["Br", "4i", 0.3539, 0, 0.7382], ["Br", "8j", 0.0768, 0.2461, 0.7521]], "relaxed_in": "r²SCAN+rVV10", "starting_structure": "a calculated one from the Alexandria database"}, "ground_state": {"method": "r²SCAN+rVV10", "program": "dft", "energy_above_hull_meV_per_atom": 53, "magnetic_order": "none"}, "notes_on_the_results": {"notes": ["Without the coupling, neither edge is a threefold level that lies clear of the other bands, so no split-off energy is given.", "The remaining notes are on the crystal's structure and ground state.", "The crystal's relaxation moved far from the starting structure."]}, "run_times": {"this_property": ["r²SCAN single point, 2 runs (11 atoms): 6 s (30 k-points) and 11 s (120 k-points) on 4 vCPUs (AMD EPYC).", "r²SCAN single point with band energies (11 atoms, 30 k-points, bands at 67 k-points): 8 s on 16 vCPUs (Intel Xeon).", "r²SCAN single point with band energies (11 atoms, 30 k-points, bands at 20 k-points): 8 s on 4 vCPUs (AMD EPYC).", "r²SCAN+SOC single point with band energies (11 atoms, 30 k-points, with a search for the band edges over many further k-points): 26 s on 16 vCPUs (Intel Xeon).", "Together these used 11 vCPU-minutes."]}}